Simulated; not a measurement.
{"formula": "Cu2Al2Se3S", "space_group": "C2", "property": "point defect", "of": {"defect": "Al vacancy"}, "method": {"name": "r²SCAN supercell at one k-point, searched from several starting structures in PBEsol, corrected for its size, and set against HSE06's band edges", "program": "VASP 6.6.1, with our DFT code for the band edges and the permittivity, and pydefect 0.10.1 for the correction", "known_error": "This sort of defect wasn't checked systematically, but donors' levels deeper than 0.1 eV were 0.4 eV from measured ones on average, and anion vacancies' 0.6 eV; formation energies were 0.5 eV off for Schottky and Frenkel pairs, nearly all in halides, and a like calculation of neutral oxygen vacancies was 0.8 eV off."}, "notes": ["Charges from +3 to −3 were calculated, in a supercell of 48 atoms whose images lie 10.3 Å apart. There, at one mean-value k-point, away from Γ, VASP relaxed 47 defect structures with PBEsol, and then, with r²SCAN, the best at each charge that the defect held. A relaxation stops, often at its first step in the second functional, once it is predicted to gain under 4 meV more in the first or 8 meV in the second, and that gain is counted. One that runs out of steps may have up to 50 meV left. The size correction (after Kumagai and Oba) uses a static permittivity of 8.5 to 8.9 by axis.", "The remaining notes are on the crystal's structure and ground state.", "r²SCAN puts Cu's and Ag's filled d levels too high, so such a compound's gap is typically 0.6 to 1.1 eV too narrow, and can close."], "caution": "Some of these results are doubtful; see the notes after them.", "values": {"host_band_gap_eV": 2.46, "stable_charges": null, "transition_levels": [{"charges": "-1/-2", "above_valence_band_eV": null, "below_conduction_band_eV": null}, {"charges": "-2/-3", "above_valence_band_eV": null, "below_conduction_band_eV": null}], "formation_energy_with_fermi_level_at_valence_band_top_eV": {"-1": null, "-2": null, "-3": 5.23}, "formation_energy_with_fermi_level_in_mid_gap_eV": null, "growth_for_these_energies": {"favours_the_defect": "most", "chemical_potentials_from_elements_at_0_K_eV": {"Al": -2.59}, "in_equilibrium_with": ["elemental Se", "solid CuAlSe₂ from the Materials Project", "solid Cu₂AlSe₃ from OQMD"]}, "opposite_growth": {"chemical_potentials_from_elements_at_0_K_eV": {"Al": -1.03}, "in_equilibrium_with": ["elemental Cu", "solid CuAlSe₂ from the Materials Project", "solid CuAl₅Se₈ (structure by analogy)"], "adds_to_formation_energy_eV": 1.55}, "unpaired_electrons": {"-2": 1, "-3": 0}}, "structure": {"cell": {"a": 12.183, "b": 5.52, "c": 5.516, "beta": 116.53}, "sites": [["Cu", "4c", 0.1179, 0, 0.8519], ["Al", "4c", 0.1227, 0.4793, 0.3787], ["Se", "2a", 0, 0.7332, 0], ["Se", "4c", 0.2502, 0.7341, 0.7502], ["S", "2b", 0, 0.2471, 0.5]], "relaxed_in": "r²SCAN", "starting_structure": "a calculated one from the Open Quantum Materials Database"}, "ground_state": {"method": "r²SCAN", "program": "our DFT code", "energy_above_hull_meV_per_atom": 4, "magnetic_order": "none"}, "notes_on_the_results": {"notes": ["Aligned by the mean electrostatic potential, HSE06's valence-band top lies 0.73 eV below r²SCAN's, and its conduction-band bottom 0.06 eV above r²SCAN's, whose gap is 1.68 eV with the supercell's settings. Unless it is said below, a deep level stays put while those edges move, so its depth changes by that edge's shift.", "The level (−1/−2) isn't given: a further hole may well be held like the one before it, but this method can't show how deeply. At a charge of 0 the hole has a wide orbital made of the band's own states, so that hole's energy is counted from the valence-band top, and moves with it from r²SCAN to HSE06. It isn't clear whether one of its orbitals shifts with a band edge from r²SCAN to HSE06, which leaves its donor level, its formation energy and its level (−2/−3) unsettled.", "At a charge of −3, its nearest S (at first 2.28 Å away) moves by under 0.05 Å on average, and its 3 nearest Se (at first 2.40 Å away) move about 0.1 Å inwards. At a charge of −2, with one unpaired electron, its nearest S (at first 2.28 Å away) moves by under 0.05 Å on average, and its 3 nearest Se (at first 2.40 Å away) move about 0.1 Å inwards. At a charge of 0, with one unpaired electron, its nearest S (at first 2.28 Å away) moves about 0.05 Å outwards, and its 3 nearest Se (at first 2.40 Å away) move about 0.1 Å inwards.", "These energies put the crystal 4 meV per atom above its competing phases of other formulas, which is within the functional's error, so it is taken as level with them, which narrows the chemical potentials' range or fixes them.", "At a charge of −3 the defect can capture a hole from the valence-band top, which frees 1.81 eV. Its luminescence isn't settled, since its level (−2/−3) turns on whether one of its orbitals moves with a band edge, which is in doubt, so these numbers are only for information. The atoms then move, by 1.2 amu^½ Å in mass-weighted distance, and give 0.09 eV to phonons, so the emission peaks at 1.72 eV. Of that relaxation, 0.06 eV is the correction for the cell's size, mostly for the ions' polarisation beyond it. The motion and its forces are only those within the cell. They relax too little within the cell for the phonons' energy to be told from noise, but by a classical estimate the band is 0.16 eV wide at half its height at 300 K. As it came, that energy is 33 meV, for a Huang–Rhys factor of 2.7, which is only for information. The two states' parabolas cross 8.4 eV up, which is the classical barrier to capture without light. Any error in HSE06's gap passes into these energies.", "At a charge of +1 at least one starting structure didn't settle, or rearranged the whole cell, and is left out. At a charge of −1 or above, the vacancy's holes can bond the anions around it in many ways. So further starting structures brought those anions together, or moved one towards the empty site. The most promising new structures, if any, were also relaxed in r²SCAN, and count where it finds them clearly lower. A still lower one isn't ruled out.", "These further numbers aren't settled. By r²SCAN's own states, at +1, 0, −1, −2 and −3, (−1/−2) lies 0.10 eV inside the valence band, and (0/−2) lies 0.39 eV above the valence-band top. A carrier in a wide orbital is counted from its band edge there, and moves with it from r²SCAN to HSE06. The energy of so spread a hole depends on the cell. At its one k-point, the perfect crystal's highest filled level lies 0.21 eV below the valence-band top.", "Whether a charge more positive than −1 is stable isn't known, since that turns on an energy that this method can't give.", "These numbers aren't settled, and are only for information. The charges that came out stable are 0, −2 and −3. With the Fermi level at the valence-band top, the formation energy came out at 3.58 eV at a charge of +1, 2.64 eV at 0, 3.17 eV or less at −1 and 3.42 eV at −2. A bound isn't a run's energy, but that of the next charge with a weakly bound carrier added. Counted from the valence-band top, the runs put the level (0/−2) at 0.39 eV and the level (−2/−3) at 1.81 eV. In mid-gap the formation energy came out at 0.96 eV.", "With the Fermi level less than 0.72 eV below the conduction-band bottom its energy is below zero, so it would form until it had pushed the Fermi level back.", "The size correction reaches 2.7 eV, so the energy at a charge of −3 is less sure. HSE06 often makes so wide a gap too narrow, by a few tenths of an eV or, in the widest, by over 2 eV, so levels may lie further from one edge or both than is given, and one just inside the true gap may be missed. The edges' error also passes into the formation energies of charged states, and of those with a shallow or localised carrier."]}, "run_times": {"this_property": ["Our DFT code, r²SCAN single point (8 atoms, 60 k-points): 9 s on 4 vCPUs (Intel Xeon).", "Our DFT code, HSE06 single point with band energies (8 atoms, 60 k-points, bands at 2 k-points): 64 s on 16 vCPUs (AMD EPYC).", "Our DFT code, r²SCAN single point with band energies (8 atoms, 135 k-points, bands at 4 k-points): 18 s on 4 vCPUs (Intel Xeon 6975P-C).", "Our DFT code, r²SCAN DFPT Γ-point phonons, permittivity and Born charges with their ground state (8 atoms, 96 k-points, further k-points of its own for the field's response): 1.9 min on 4 vCPUs (AMD EPYC 9R45).", "pydefect, finite-size charge corrections, 50 runs: 2 to 3 s each on 4 vCPUs (AMD EPYC), summing to 2.0 min.", "Its runs, timed or not, include those on the perfect crystal, and any on an element, but not those behind its hull of competing phases."]}}